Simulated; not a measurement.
{"formula": "RbYS2", "space_group": "R-3m", "property": "point defect", "of": {"defect": "interstitial Rb"}, "method": {"name": "HSE06 supercell at one k-point, with the atoms held where r²SCAN+rVV10 left them after a search in PBEsol, and corrected for its size", "program": "VASP 6.6.1, with our DFT code for the band gap and the permittivities, and pydefect 0.10.1 for the correction"}, "notes": ["Charges from +1 to −1 were calculated, in a supercell of 48 atoms whose images lie 11.4 Å apart. There, at one mean-value k-point, away from Γ, VASP relaxed six defect structures with PBEsol, and then, with r²SCAN+rVV10, the best at each charge that the defect held. A relaxation stops, often at its first step in the second functional, once it is predicted to gain under 4 meV more in the first or 8 meV in the second, and that gain is counted. One that runs out of steps may have up to 50 meV left. The size correction (after Kumagai and Oba) uses a static permittivity of 7.2 to 12.4 by axis.", "Only its likeliest places were calculated, so a lower one may have been missed. Only the nearest neighbours are listed, so longer bonds may be left out.", "The remaining notes are on the crystal's structure and ground state.", "The gap in r²SCAN+rVV10 is typically 20 to 30% too narrow, by our tests."], "caution": "Some of these results are doubtful; see the notes after them.", "structure": {"cell": {"a": 4.046, "c": 22.828}, "sites": [["Rb", "3a", 0, 0, 0], ["Y", "3b", 0, 0, 0.5], ["S", "6c", 0, 0, 0.2313]], "relaxed_in": "r²SCAN+rVV10", "starting_structure": "a measured one from the Crystallography Open Database"}, "values": {"host_band_gap_eV": 3.27, "stable_charges": [1, 0], "transition_levels": [{"charges": "+1/0", "above_valence_band_eV": 3.2, "below_conduction_band_eV": 0.07, "kind": "shallow donor"}]}, "ground_state": {"method": "r²SCAN+rVV10", "program": "our DFT code", "energy_above_hull_meV_per_atom": 0, "magnetic_order": "none"}, "notes_on_the_results": {"notes": ["VASP then ran HSE06 on two of the defect's structures and on the perfect cell, with the atoms held. Those are the states that were stable in r²SCAN or might become so, and the hybrid hasn't tested any other charge. The valence-band top is the perfect cell's highest level, moved by r²SCAN's step from its k-point to the true top, and the gap of 3.3 eV is HSE06's by our DFT code.", "As the Fermi level rises through the gap, the defect's charge goes from +1 to 0. (+1/0) is shallow: no deeper state of its electron was found, and a hydrogen-like model with a calculated band mass of 0.54 free-electron masses binds it by roughly 0.069 eV. No negative state was found to be stable in the gap.", "Counting from the valence-band top, the study from r²SCAN+rVV10's energies, in the same gap, has (+1/0) shallow, about 0.069 eV from the conduction-band bottom by a hydrogen-like model.", "At a charge of +1, it has 4 S at 2.96 to 3.02 Å, 3 Rb at 3.02 Å and 1 Y at 3.46 Å.", "In HSE06 some of the charge is in a band at a charge of 0, so that state is left out.", "These further numbers aren't settled. A state at a charge of 0 isn't counted, since some of the charge is in a band. If it is counted, then by HSE06's own states, at +1 and 0, (+1/0) lies 0.01 eV below the conduction-band bottom. The energy of so spread an electron depends on the cell. At its one k-point, the perfect crystal's lowest empty level lies 0.26 eV above the conduction-band bottom, and the electron gains up to 0.10 eV by exchange with itself.", "A shallow level's depth isn't the hybrid's own, since the model takes its mass and permittivity from the study in r²SCAN. HSE06 often makes so wide a gap too narrow, by a few tenths of an eV or, in the widest, by over 2 eV, so levels may lie further from one edge or both than is given, and one just inside the true gap may be missed."], "on_the_method": {"known_error": "This sort of defect wasn't checked systematically, but donors' levels deeper than 0.1 eV were 0.3 eV from measured ones on average, and anion vacancies' 0.5 eV."}}, "run_times": {"this_property": ["Our DFT code, r²SCAN single point, 2 runs (4 atoms): 4 s (100 k-points) and 6 s (392 k-points) on 4 vCPUs (AMD EPYC).", "Our DFT code, r²SCAN single point with band energies, 2 runs (4 atoms, 100 k-points): 4 s (bands at 8 k-points) and 6 s (bands at 68 k-points) on 4 vCPUs (AMD EPYC).", "Our DFT code, HSE06 single point (4 atoms, 100 k-points): 10 s on 16 vCPUs (AMD EPYC).", "Our DFT code, r²SCAN single point with band energies (4 atoms, 196 k-points, bands at 4 k-points): 5 s on 4 vCPUs (AMD EPYC).", "Our DFT code, r²SCAN DFPT Γ-point phonons, permittivity and Born charges with their ground state (4 atoms, 100 k-points, further k-points of its own for the field's response): 23 s on 4 vCPUs (AMD EPYC).", "pydefect, finite-size charge corrections, 7 runs: 2 to 3 s each on 4 vCPUs (AMD EPYC), summing to 15 s.", "Its runs, timed or not, include those on the perfect crystal, and the semilocal search for the defect's structures."]}}